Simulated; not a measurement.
{"formula": "MgAu2F8", "space_group": "C2/m", "property": "lattice thermal conductivity", "of": {"temperature_K": 300}, "method": {"name": "the phonons' Boltzmann equation by relaxation times, with three-phonon and isotope scattering, and wave-like tunnelling between branches, on forces from r²SCAN+rVV10", "program": "The DFT code and phono3py 4.13, with our own scripts for the force constants", "known_error": "In our tests near 300 K, some in PBEsol, crystals that were too anharmonic for this method or had imaginary modes came out at 0.3 to 4 times the measured value."}, "notes": ["The crystal is taken as perfectly ordered, and any mixing of its elements on one kind of site, as in a solid solution, would usually lower the conductivity, and greatly if their masses differ widely.", "An element's sites are numbered in the order in which the structure lists them.", "Wavevectors q are in the reciprocal axes of the conventional cell.", "The values leave out spin–orbit coupling.", "The remaining notes are on the crystal's structure and ground state.", "In our tests on compounds of Rh, Ir, Pd, Pt or Au with oxygen or a halogen, the gap in r²SCAN+rVV10 was typically 30 to 50% narrower than HSE06's, which may itself be too wide."], "caution": "Some of these results are doubtful; see the notes after them.", "structure": {"cell": {"a": 8.841, "b": 6.432, "c": 5.321, "beta": 102.71}, "sites": [["Mg", "2a", 0, 0, 0], ["Au", "4i", 0.3515, 0, 0.7438], ["F", "4i", 0.1317, 0, 0.7485], ["F", "4i", 0.4323, 0, 0.2565], ["F", "8j", 0.1427, 0.1983, 0.2373]], "relaxed_in": "r²SCAN+rVV10", "starting_structure": "a calculated one from the Alexandria database"}, "values": {"conductivity_W_per_m_K": null}, "ground_state": {"method": "r²SCAN+rVV10", "program": "dft", "energy_above_hull_meV_per_atom": 21, "magnetic_order": "none"}, "notes_on_the_results": {"notes": ["The conductivity isn't settled, since the fitted force constants give imaginary phonons, among them one of 16i cm⁻¹ at q = (0, 0, 1/2) (in the Brillouin zone of C2/m), with 98% of its kinetic energy on F (49% on F3 and 25% on F2), so the crystal may be unstable at 0 K in this method, though the error from the fit or the k-points can be as large in a soft mode.", "With the imaginary modes simply left out, phono3py gives 1.7 W/(m K) at 300 K, as a mean over directions, with principal values from 0.56 to 2.7. That is by relaxation times and tunnelling, and without four-phonon scattering. It may be far off, and counts as no value. In our test in DFT, five real crystals with modes of up to 110i cm⁻¹ came out at 0.3 to 1.9 times their measured conductivities.", "Its harmonic spectrum, by frozen waves, leaves it unsettled whether any mode is imaginary. The lowest came out at 6i cm⁻¹ at q = (0, 0, 1/4).", "The remaining notes are on the crystal's structure and ground state.", "The crystal lies 21 meV per atom above another structure of this formula, a measured one (COD 1510402) in space group P2_1/c."]}, "run_times": {"this_property": ["Drawing of randomly displaced supercells: 1 s on 4 vCPUs (Intel Xeon).", "r²SCAN+rVV10 single point, 90 runs: from 5 s to 18 s (both of those: 55 atoms, 6 k-points) on 16 vCPUs, summing to 13 min.", "r²SCAN+rVV10 single point, 42 runs: from 11 s (33 atoms, 6 k-points) to 23 s (33 atoms, 12 k-points) on 4 vCPUs (Intel Xeon), summing to 12 min.", "r²SCAN DFPT permittivity and Born charges with their ground state (11 atoms, 105 k-points, further k-points of its own for the field's response): 23 s on 16 vCPUs (AMD EPYC).", "phono3py, harmonic phonons, after a fit of force constants to given forces (11 atoms, 810 q-points): 76 s on 16 vCPUs (AMD EPYC).", "phono3py, phonon Boltzmann transport by relaxation times with three-phonon scattering, after a fit of force constants to given forces (11 atoms, 810 q-points): 5.5 min on 16 vCPUs (AMD EPYC).", "Together these used 6.1 vCPU-hours."]}}